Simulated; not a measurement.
{"formula": "K3La2AcTe6", "space_group": "C2/m", "property": "effective masses", "method": {"name": "r²SCAN+rVV10 without spin–orbit coupling or phonons, as the bare bands' conductivity masses, averaged over each edge's carriers at 300 K", "program": "The DFT code and BoltzTraP2 26.3.1", "known_error": "In our tests against HSE06 with spin–orbit coupling, r²SCAN's mean masses were 8% off for the electrons of 12 semiconductors and 13% off for the holes of nine, which were mostly too light."}, "notes": ["A carrier's mass is the harmonic mean over directions.", "The distance to the next band is the least at one k-point, among the states within 0.1 eV of the edge.", "Spin–orbit coupling on its heavy atoms can change the masses markedly.", "Coordinates of k are in the reciprocal axes of the conventional cell.", "The remaining notes are on the crystal's structure and ground state.", "The gap in r²SCAN+rVV10 is typically 20 to 30% too narrow, by our tests.", "With spin–orbit coupling a gap in r²SCAN+rVV10 is usually too narrow, so it needn't be nearer the real one than the gap without."], "values": {"electron_mass_mₑ": 0.56, "electron_masses_by_direction_mₑ": {"along b": 0.52, "at 4° from a": 0.53, "at 4° from the normal to the ab plane": 0.66}, "electron_density_of_states_mass_mₑ": 1.3, "effective_density_of_conduction_states_at_300_K_per_cm3": 3.9e+19, "conduction_bottom_at": "zone-boundary point k = (0, 1, 0)", "distance_to_the_next_conduction_band_eV": 0.22, "hole_mass_mₑ": 0.88, "hole_masses_by_direction_mₑ": {"along a": 0.68, "along b": 0.68, "normal to the ab plane": 2.3}, "hole_density_of_states_mass_mₑ": 1.5, "effective_density_of_valence_states_at_300_K_per_cm3": 4.5e+19, "valence_top_at": "Γ", "distance_to_the_next_valence_band_eV": 0.0}, "structure": {"cell": {"a": 8.194, "b": 14.192, "c": 8.533, "beta": 108.68}, "sites": [["K", "2a", 0, 0, 0], ["K", "4g", 0, 0.3351, 0], ["La", "4h", 0, 0.1669, 0.5], ["Ac", "2d", 0, 0.5, 0.5], ["Te", "4i", 0.2337, 0, 0.7227], ["Te", "8j", 0.2447, 0.3298, 0.7231]], "relaxed_in": "r²SCAN+rVV10", "starting_structure": "a calculated one from the Alexandria database"}, "ground_state": {"method": "r²SCAN+rVV10", "program": "dft", "energy_above_hull_meV_per_atom": 2, "magnetic_order": "none"}, "notes_on_the_results": {"notes": ["Two bands meet at the valence top, to within 5 meV."]}, "run_times": {"this_property": ["r²SCAN+rVV10 single point with band energies, 6 runs (12 atoms, 3×3×3 k-mesh): from 16 s (bands at 39 k-points) to 55 s (bands at 320 k-points) on 16 vCPUs (AMD EPYC), summing to 3.9 min.", "BoltzTraP2, band interpolation and Boltzmann transport (12 atoms, 9 bands, 672 irreducible k-points): 37 s on 4 vCPUs (Intel Xeon).", "Together these used 65 vCPU-minutes."]}}